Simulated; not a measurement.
{"formula": "Mg2Mo3O8", "space_group": "P6_3mc", "property": "barrier to an ion's migration", "of": {"ion": "Mg", "charge": 2, "mechanism": "vacancy", "path": "the easiest"}, "method": {"name": "HSE06 in a supercell, on paths from nudged elastic bands in the learned potential PET-MAD", "program": "The DFT code, with UPET 0.3.1 and ASE 3.30 for the paths", "known_error": "In our tests on 21 barriers of charged defects in insulators, nearly all of them vacancies, HSE06 missed the measured one by 0.16 eV on average and was too low in 17, where r²SCAN missed by 0.13 eV."}, "notes": ["The barrier is the least energy, above the lowest form of one isolated vacancy, at which the hops that were found join into an endless path. The energy to make the vacancy, its binding to other defects, and zero-point motion are left out.", "The potential's own values and the size corrections come from structures that the learned potential PET-MAD relaxed and DFT didn't. The potential was trained on r²SCAN, and has no notion of charge.", "Each energy has its own size correction, for the strain between the defect and its periodic copies, which the potential finds in a cell of 234 atoms. By a sum over point charges, the charge's interaction with its copies makes the barrier too high by about 0.8 eV divided by the static permittivity, which wasn't calculated.", "HSE06 samples the supercell's whole zone with one special k-point.", "An element's sites are numbered in the order in which the structure lists them.", "Fixed settings of the search for hops, unless a run says otherwise: BFGS relaxes the defect's forms to 0.015 eV/Å or for 150 steps, whichever comes first. A band starts with 5 to 9 images between its ends, and has springs of 1 eV/Å² and the improved tangent. FIRE moves it to 0.3 eV/Å or for 25 steps, and then, with its top image climbing and looser limits for the others, to 0.04 eV/Å or for 80 steps. A band that passes a resting place is split there. A top image that hasn't settled is then moved on its own, by BFGS. A hop is given up if its ends relax to other places, if over 0.12 eV/Å is left on its top image, or if an atom jumps over 2.2 Å between images. In a larger cell BFGS relaxes each form and saddle to 0.01 eV/Å or for 110 steps, with a saddle kept from moving along its band. Any band still running 120 minutes into the search is stopped, and so is any relaxation at 180 minutes.", "Fixed settings of DFT's correction of a hop: it takes up to 10 quasi-Newton steps, which start from the potential's force constants and move no atom over 0.2 Å. They end once the next is predicted to change the energy by under 0.02 eV, or 0.06 after the last that is allowed, and that change is added. A saddle whose first forces reach 0.15 eV/Å (rms) is also tested by a step off it, if any step is left. HSE06 takes its own such steps after the semilocal functional's, from that one's geometry and force constants wherever it has settled the cell.", "The remaining notes are on the crystal's structure and ground state.", "In our tests on oxides, the gap in r²SCAN with a U missed measured ones by 0.5 eV on average, and was about as often too wide as too narrow.", "A U works against bonds between atoms of Mo or W, and favours moments in their place: in our tests with r²SCAN, it removed the pairs of MoO₂'s measured structure, and took the real La₂Mo₂O₇ from 9 to 67 meV per atom above the hull. This crystal has such bonds, so its energy above the hull is probably too high."], "caution": "Some of these results are doubtful; see the notes after them.", "values": {"barrier_eV": 1.08, "path_crosses_the_crystal": "in the ab plane", "hops_calculated_in_DFT": [{"between": "Mg1 and Mg2", "length_Å": 3.39, "saddle_above_the_lowest_form_eV": 1.08}], "neighbours_of_the_moving_ion": {"at_the_limiting_saddle": "3 O at 1.84 to 2.04 Å", "nearest_other_atom_there": "O at 2.49 Å", "nearest_O_there_had_they_not_moved": "1.57 to 2.09 Å", "nearest_O_when_it_is_on_its_lattice_site": "6 at 2.05 to 2.11 Å"}, "size_correction_in_the_barrier_eV": -0.08, "by_the_learned_potential_alone": {"barrier_eV": 1.25, "energies_along_the_limiting_hop_without_size_correction_eV": [0.0, 0.32, 0.92, 1.15, 1.11, 1.18, 1.32, 0.98, 0.41], "limiting_hop_bows_by_Å": 0.5}}, "structure": {"cell": {"a": 5.764, "c": 9.91}, "sites": [["Mg", "2b", "1/3", "2/3", 0], ["Mg", "2b", "1/3", "2/3", 0.4347], ["Mo", "6c", 0.1456, 0.8544, 0.6964], ["O", "2a", 0, 0, 0.0532], ["O", "2b", "1/3", "2/3", 0.8021], ["O", "6c", 0.1677, 0.8323, 0.3128], ["O", "6c", 0.4873, 0.5127, 0.5801]], "relaxed_in": "r²SCAN+U (U = 2.7 eV on Mo)", "starting_structure": "a measured one from the Crystallography Open Database"}, "ground_state": {"method": "r²SCAN+U", "program": "dft", "energy_above_hull_meV_per_atom": 68, "magnetic_order": "none"}, "notes_on_the_results": {"notes": ["The supercell has 78 atoms and repeats every 9.9 Å, with the crystal's lattice held. The vacancy is made by removing Mg²⁺, against a uniform background charge, so no polaron goes with it. The lattice is r²SCAN+U's, and HSE06's own could give another barrier. The potential has no notion of charge, so its own energies may be those of another charge.", "As the potential relaxes it, without DFT, the vacancy is lowest at Mg1. It is 0.43 eV higher at Mg2.", "In the potential, and before any correction for the cell's size, the limiting hop has a resting place on the way, 0.22 eV below the saddle.", "For comparison, r²SCAN+U by the DFT code puts the limiting saddle 1.23 eV above the same form of the vacancy, with the same correction for the cell's size, where HSE06 has 1.08.", "On the vacancy as r²SCAN+U had relaxed it, HSE06 found forces of 0.51 eV/Å (rms), and took 1 step, which moved atoms by up to 0.03 Å. On the saddle as r²SCAN+U had relaxed it, HSE06 found forces of 0.47 eV/Å (rms), and took 1 step, which moved atoms by up to 0.04 Å.", "The limiting hop has another hump, at 1.15 eV in the potential, which DFT didn't calculate, so the barrier may be higher.", "HSE06's barrier was sought only for the easiest path. In the semilocal functional, the easiest path takes 1.23 eV, and joining hops into one network in all three directions takes 2.34 eV, by a calculation that rests partly on structures which only the potential relaxed.", "In the supercell the potential has 1.32 eV for the saddle that limits its own easiest path, and on the same structures, with no atom moved, a second potential, PET-OMat, has 1.45 eV.", "The search follows a limited number of forms and hops, and can miss a lower path. Of 5 candidate hops, 2 were followed to a saddle."]}, "run_times": {"this_property": ["HSE06 single point, 6 runs: from 18 s (26 atoms, 18 k-points) to 55 s (77 atoms, 1 k-point, charged cell) on 16 vCPUs (AMD EPYC), summing to 4.0 min.", "r²SCAN+U single point, 7 runs: from 7 s (26 atoms, 18 k-points) to 22 s (77 atoms, 1 k-point, charged cell) on 4 vCPUs (AMD EPYC), summing to 2.0 min.", "The learned potential PET-MAD, relaxations and nudged elastic bands for a vacancy's hops (77 atoms, at least 2 paths, minima and saddles relaxed again with 233 atoms): 4.8 min on 16 vCPUs (Intel Xeon).", "The learned potential PET-MAD, finite-difference Hessian to precondition DFT's steps, 2 runs (77 atoms): 56 to 60 s each on 4 vCPUs (AMD EPYC).", "Together these used 2.6 vCPU-hours."]}}